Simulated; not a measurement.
{"formula": "Ru2SbAs3", "space_group": "Pm", "property": "spin–orbit splittings at the band edges", "method": {"name": "r²SCAN with spin–orbit coupling", "program": "dft", "known_error": "In our tests on 11 semiconductors with no atom heavier than tellurium, r²SCAN's split-off energies were typically 5% under the measured ones (in Carrier and Wei, arXiv:cond-mat/0403409), while its gaps are usually too narrow, and its spin splittings have had only one test against measurement (Sakano et al., arXiv:1205.3005)."}, "notes": ["The bands, and so the gap, were made self-consistent with spin–orbit coupling, with no atom moved.", "The ground state's gap with the coupling is from another run, whose band edges were sought in another way.", "Coordinates of k are in the reciprocal axes of the conventional cell."], "caution": "The crystal's structure or ground state is in some doubt; see the notes after the results.", "structure": {"cell": {"a": 5.574, "b": 3.062, "c": 6.343, "beta": 91.31}, "sites": [["Ru", "1a", 0, 0, 0], ["Ru", "1b", 0.4808, 0.5, 0.5174], ["Sb", "1a", 0.8241, 0, 0.3741], ["As", "1a", 0.1773, 0, 0.6515], ["As", "1b", 0.3205, 0.5, 0.1421], ["As", "1b", 0.6666, 0.5, 0.8766]], "relaxed_in": "r²SCAN", "starting_structure": "a calculated one from the Open Quantum Materials Database"}, "values": {"r²SCAN_gap_without_the_coupling_eV": 0.32, "r²SCAN_gap_with_the_coupling_eV": 0.3, "valence_top_at": "near k = (0.5, 0.15, −0.5)", "conduction_bottom_at": "near k = (0, 0.25, 0)", "valence_spin_splitting_meV": 33, "conduction_spin_splitting_meV": 24}, "ground_state": {"method": "r²SCAN", "program": "dft", "energy_above_hull_meV_per_atom": 41, "magnetic_order": "none"}, "notes_on_the_results": {"notes": ["Without the coupling, neither edge is a threefold level that lies clear of the other bands, so no split-off energy is given.", "Spins at the valence edge: the band's two branches lie 33 meV apart, with their spins along [2 0 1]. The edge is a valley away from the k-points at which time reversal makes them meet, so it has no linear coefficient. Of such points the band comes nearest to the edge at the zone-boundary point k = (0.5, 0.5, −0.5), 28 meV lower, near which its branches part by 2αk, with α of 0.23 eV Å roughly along [0 0 1] and next to nothing across it.", "Spins at the conduction edge: the band's two branches lie 24 meV apart, with their spins roughly along [1 0 −1]. The edge is a valley away from the k-points at which time reversal makes them meet, so it has no linear coefficient.", "The remaining notes are on the crystal's structure and ground state.", "In r²SCAN, a gap as narrow as this crystal's is often half the real one, or less."]}, "run_times": {"this_property": ["r²SCAN+SOC single point with band energies (6 atoms, 140 k-points, with a search for the band edges over many further k-points): 16 s on 16 vCPUs (AMD EPYC)."]}}